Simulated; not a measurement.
{"formula": "BaHg(SeO4)2", "space_group": "R-3", "property": "electric field gradients and quadrupole couplings", "method": {"name": "r²SCAN", "program": "dft", "known_error": "These runs use's own PAW data, which differ from the ground state's."}, "notes": ["The gradients are for atoms at rest. Vzz is the tensor's principal value of largest size. A coupling is the size of eQVzz/h, for the isotope's tabulated quadrupole moment Q (Stone, IAEA, INDC(NDS)-0833, 2021). A site's number counts its element's sites in the structure's order.", "Spin–orbit coupling is left out, which can move the gradients at and beside Hg. In our tests it moved some heavy elements' by next to nothing, and Bi's in Bi₂Se₃ by over half.", "We haven't compared a gradient at Hg with measurement, so the known error doesn't cover it.", "The remaining notes are on the crystal's structure and ground state.", "The gap in r²SCAN is typically 20 to 30% too narrow, by our tests."], "values": {"sites": {"Ba": {"Vzz_1e21_V_per_m2": -1.42, "asymmetry": 0.0, "isotope": "137Ba", "quadrupole_coupling_size_MHz": 8.11, "highest_NQR_line_MHz": 4.06}, "Hg": {"Vzz_1e21_V_per_m2": -3.32, "asymmetry": 0.0, "Vzz_axis": "along c", "isotope": "201Hg", "quadrupole_coupling_size_MHz": 31.1, "highest_NQR_line_MHz": 15.5}, "Se": {"Vzz_1e21_V_per_m2": -0.75, "asymmetry": 0.0}, "O1": {"Vzz_1e21_V_per_m2": 16.3, "asymmetry": 0.0, "isotope": "17O", "quadrupole_coupling_size_MHz": 10.1, "highest_NQR_line_MHz": 3.03}, "O2": {"Vzz_1e21_V_per_m2": 16.7, "asymmetry": 0.33, "isotope": "17O", "quadrupole_coupling_size_MHz": 10.3, "highest_NQR_line_MHz": 3.03}}}, "structure": {"cell": {"a": 5.204, "c": 22.961}, "sites": [["Ba", "3a", 0, 0, 0], ["Hg", "3b", 0, 0, 0.5], ["Se", "6c", 0, 0, 0.2492], ["O", "6c", 0, 0, 0.3211], ["O", "18f", 0.018, 0.3765, 0.4386]], "relaxed_in": "r²SCAN", "starting_structure": "a calculated one from the Alexandria database"}, "ground_state": {"method": "r²SCAN", "program": "dft", "energy_above_hull_meV_per_atom": 27, "magnetic_order": "none"}, "run_times": {"this_property": ["r²SCAN single point with electric field gradients (12 atoms, 196 k-points): 13 s on 4 vCPUs (Intel Xeon)."]}}